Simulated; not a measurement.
{"formula": "Hf5Ga", "space_group": "Cmmm", "property": "electric field gradients and quadrupole couplings", "method": {"name": "r²SCAN", "program": "dft", "known_error": "In our tests on 74 crystals, 83 quadrupole couplings of various elements lay typically 10% from the measured ones, and within 25% four times in five, though small ones can be far off."}, "notes": ["The gradients are for atoms at rest. Vzz is the tensor's principal value of largest size. A coupling is the size of eQVzz/h, for the isotope's tabulated quadrupole moment Q (Stone, IAEA, INDC(NDS)-0833, 2021). A site's number counts its element's sites in the structure's order.", "Spin–orbit coupling is left out, which can move the gradients at and beside Hf. In our tests it moved some heavy elements' by next to nothing, and Bi's in Bi₂Se₃ by over half."], "caution": "Some of these results are doubtful; see the notes after them.", "structure": {"cell": {"a": 4.349, "b": 13.277, "c": 4.311}, "sites": [["Hf", "2a", 0, 0, 0], ["Hf", "4i", 0, 0.3367, 0], ["Hf", "4j", 0, 0.1645, 0.5], ["Ga", "2c", 0.5, 0, 0.5]], "relaxed_in": "r²SCAN", "starting_structure": "a calculated one from the Alexandria database"}, "values": {"sites": {"Hf1": {"Vzz_1e21_V_per_m2": -12.7, "asymmetry": 0.11, "isotope": "177Hf", "quadrupole_coupling_size_MHz": 1036, "highest_NQR_line_MHz": 222}, "Hf2": {"Vzz_1e21_V_per_m2": -6.34, "asymmetry": 0.41, "isotope": "177Hf", "quadrupole_coupling_size_MHz": 517, "highest_NQR_line_MHz": 109}, "Hf3": {"Vzz_1e21_V_per_m2": 2.79, "asymmetry": 0.07, "isotope": "177Hf", "quadrupole_coupling_size_MHz": 228, "highest_NQR_line_MHz": 48.8}, "Ga": {"Vzz_1e21_V_per_m2": 2.66, "asymmetry": 0.13, "Vzz_axis": "along b", "isotope": "69Ga", "quadrupole_coupling_size_MHz": 11.0, "highest_NQR_line_MHz": 5.51}}}, "ground_state": {"method": "r²SCAN", "program": "dft", "energy_above_hull_meV_per_atom": 96, "magnetic_order": "none"}, "notes_on_the_results": {"notes": ["By Löwdin's projections, Ga's p orbital along the axis of Vzz holds 0.85 electrons, and the two across it 0.91 each on average. These counts move charge from anions to cations, so they compare only between sites with like neighbours, and to about 0.03 electron. In our tests an imbalance of under 0.2 electron followed the gradient poorly.", "At Hf1, Hf2 and Hf3, a coarser mesh of k-points may change the gradient by up to a quarter, or by 0.04 × 10²¹ V/m² where it is small."]}, "run_times": {"this_property": ["r²SCAN single point with electric field gradients (6 atoms, 3,300 k-points): 44 s on 16 vCPUs (Intel Xeon).", "r²SCAN single point with electric field gradients (6 atoms, 1,536 k-points): 98 s on 4 vCPUs (Intel Xeon).", "r²SCAN single point (6 atoms, 756 k-points): 55 s on 4 vCPUs (Intel Xeon).", "Together these used 22 vCPU-minutes."]}}